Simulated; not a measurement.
{"formula": "Ni4(PO4)3", "space_group": "I-42d", "property": "band gap", "method": {"name": "HSE06, without phonons or spin–orbit coupling", "program": "dft", "known_error": "In our tests HSE06 and r²SCAN disagreed on which magnets are half-metals, as on Co₂MnSi and Co₂FeSi, and we have no test of one spin's gap against measurement."}, "notes": ["HSE06 exaggerates a metal's splitting of the spins, and can make a half-metal of one that really has no such gap, or no moments.", "The calculation keeps the crystal's symmetry, so it could miss a gap that needs orbitals or charges to order, or atoms to pair.", "The remaining notes are on the crystal's structure and ground state.", "r²SCAN+U can choose the wrong magnetic order, or give one to a crystal that really has none."], "caution": "The crystal's structure or ground state is in some doubt; see the notes after the results.", "values": {"band_gap_eV": 0.0, "gap_of_one_spin_eV": 5.23, "sizes_of_the_largest_moments_within_atomic_spheres_μB": {"Ni": 1.72}}, "structure": {"cell": {"a": 6.55, "c": 18.089}, "sites": [["Ni", "8c", 0, 0, 0.2265], ["Ni", "8d", 0.255, 0.25, 0.125], ["P", "4a", 0, 0, 0], ["P", "8d", 0.6507, 0.25, 0.125], ["O", "16e", 0.0027, 0.2046, 0.6891], ["O", "16e", 0.06, 0.1949, 0.043], ["O", "16e", 0.0608, 0.2242, 0.8543]], "relaxed_in": "r²SCAN+U (U = 2.4 eV on Ni)", "starting_structure": "a calculated one from the Materials Project"}, "ground_state": {"method": "r²SCAN+U", "program": "dft", "energy_above_hull_meV_per_atom": 42, "band_gap_eV": 0.0, "magnetic_order": "ferromagnetic", "kind_of_order_is_decided_in_this_method": false}, "notes_on_the_results": {"notes": ["It is a half-metal in HSE06: the minority spin has a gap of 5.23 eV, with the Fermi level about 0.9 eV above the gap's lower edge.", "In r²SCAN+U it is a half-metal too.", "The remaining notes are on the crystal's structure and ground state.", "The magnetic order is undecided, since the lowest states are too close to rank with confidence.", "The ground state's Fermi level lies about 0.2 eV below a gap of about 3.4 eV, with 2 holes between them for every 38 atoms.", "The crystal comes out as a metal with its U, which suits insulators: a U favours moments, and an order of charges or orbitals that would open a gap can be missed."]}, "run_times": {"this_property": ["HSE06 single point with band energies, 2 runs (38 atoms, 75 k-points, bands at 10 k-points, spin-polarised): 3.2 to 3.9 min each on 32 vCPUs (AMD EPYC).", "PBEsol+U single point, 2 runs (38 atoms, 9 k-points, spin-polarised): 14 to 17 s each on 4 vCPUs (Intel Xeon 6975P-C).", "PBEsol+U search for the lowest filling of the orbitals (38 atoms, 9 k-points, spin-polarised, light settings): 1.7 min on 4 vCPUs (Intel Xeon Platinum 8488C).", "Together these used 3.9 vCPU-hours."]}}